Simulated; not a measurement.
{"formula": "Ti4Zn2In3", "space_group": "C2/m", "property": "altermagnetism and spin splitting", "method": {"name": "r²SCAN", "program": "dft", "known_error": "Its classing of a given order agreed with a second analysis for all 137 antiferromagnets in our tests, so it is as sure as the calculated order and structure."}, "notes": ["In the calculated order, spins are parallel out to 4.06 Å, and opposed in all of the Ti1–Ti2 pairs at 4.23 Å and in all of the Ti2–Ti2 pairs at 4.40 Å. An element's sites are numbered as they come in the structure. The real crystal's pattern can be another.", "The remaining notes are on the crystal's structure and ground state.", "r²SCAN can give a metal moments that are too large, or that the real one lacks, and can choose the wrong order."], "values": {"is_altermagnet": false, "largest_spin_moment_within_a_sphere_μB": 1.01}, "structure": {"cell": {"a": 9.555, "b": 4.02, "c": 8.894, "beta": 107.54}, "sites": [["Ti", "4i", 0.0195, 0, 0.6799], ["Ti", "4i", 0.3241, 0, 0.1123], ["Zn", "4i", 0.3486, 0, 0.7882], ["In", "2a", 0, 0, 0], ["In", "4i", 0.3269, 0, 0.441]], "relaxed_in": "r²SCAN", "starting_structure": "a calculated one from the Alexandria database"}, "ground_state": {"method": "r²SCAN", "program": "dft", "energy_above_hull_meV_per_atom": 118, "magnetic_order": "antiferromagnetic"}, "notes_on_the_results": {"notes": ["It isn't an altermagnet, since a translation takes one spin's atoms to the other's, which makes the two spins' bands the same at every k-point. None of the orders that were searched is one."]}}